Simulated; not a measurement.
{"formula": "CsH3P2O7·H2O", "space_group": "P-1", "property": "orbital make-up of the electronic states", "method": {"name": "r²SCAN, with Löwdin's projections of the states", "program": "our DFT code", "known_error": "In our tests on 61 crystals, our DFT code and VASP agreed within 0.05 eV on a centre and 1 point on a share nine times in ten, but another choice of orbitals often changes a share by 10 to 60% of itself, and typically moves a centre by 0.1 eV, or by 0.3 for an early metal's d and 0.7 for a metal's p."}, "notes": ["Our DFT code projects the states on free atoms' orbitals, made orthogonal by Löwdin's method, and our own script averages over energy, so counts and shares are approximate.", "A shell's centre is the mean energy of the middle 80% of its filled states, over all its element's atoms, and its marks are the means around their 10% and 90% points. Its count includes its share of the bonds, so a formally empty shell has one too.", "What a shell has below the lowest energy that is counted, as in the 2s bands of N, O and F, is left out, so its count can be short.", "Energies are from the valence-band top, and states are counted down to −12 eV, or −17 for Cs 5p. A shell may have gaps between its marks, so its centre is a mean and needn't be a level. Weight in a distant band can pull a mark far out, and the centre too.", "The shares of the highest filled and the lowest empty state are means over any states that are degenerate with them. Those within 0.3 eV can differ, since a flatter band nearby can outweigh that state.", "The empty d shell of Cs isn't projected on, so the other atoms' shares take in part of that weight.", "These states are calculated without spin–orbit coupling, which would split Cs 5p.", "The remaining notes are on the crystal's structure and ground state.", "The gap in r²SCAN is typically 20 to 30% too narrow, by our tests."], "caution": "Some of these results are doubtful; see the notes after them.", "values": {"filled_shells": {"Cs 5p": {"electrons_per_atom": 6.0, "centre_eV": -5.03, "lower_mark_eV": -5.4, "upper_mark_eV": -3.9}, "H 1s": {"electrons_per_atom": 0.4, "centre_eV": -6.55, "lower_mark_eV": -8.7, "upper_mark_eV": -3.5}, "P 3p": {"electrons_per_atom": 1.1, "centre_eV": -5.26, "lower_mark_eV": -8.7, "upper_mark_eV": -2.0}, "O 2p": {"electrons_per_atom": 5.0, "centre_eV": -2.67, "lower_mark_eV": -7.1, "upper_mark_eV": -0.3}}, "shares_within_0.3_eV_of_the_valence_band_top_percent": {"O 2p": 97, "the rest": 2}, "shares_within_0.3_eV_of_the_conduction_band_bottom_percent": {"H 1s": 13, "O 2p": 3, "the rest": 83}, "shares_of_the_highest_filled_state_percent": {"O 2p": 98, "the rest": 2}, "shares_of_the_lowest_empty_state_percent": {"H 1s": 12, "O 2p": 2, "the rest": 86}}, "structure": {"cell": {"a": 6.827, "b": 7.823, "c": 8.179, "alpha": 74.84, "beta": 69.09, "gamma": 88.64}, "sites": [["Cs", "2i", 0.1366, 0.3173, 0.1563], ["H", "2i", 0.1793, 0.7867, 0.1537], ["H", "2i", 0.2547, 0.0418, 0.5257], ["H", "2i", 0.2692, 0.5681, 0.4688], ["H", "2i", 0.3914, 0.7678, 0.8199], ["H", "2i", 0.4484, 0.6305, 0.7143], ["P", "2i", 0.2123, 0.2485, 0.6685], ["P", "2i", 0.3832, 0.8437, 0.2922], ["O", "2i", 0.024, 0.2974, 0.8067], ["O", "2i", 0.1657, 0.0627, 0.6469], ["O", "2i", 0.2404, 0.7002, 0.4613], ["O", "2i", 0.3086, 0.3813, 0.4857], ["O", "2i", 0.3274, 0.8459, 0.1247], ["O", "2i", 0.3531, 0.6464, 0.8294], ["O", "2i", 0.379, 0.0184, 0.3338], ["O", "2i", 0.3847, 0.2204, 0.7665]], "relaxed_in": "r²SCAN", "starting_structure": "a calculated one from the Materials Project"}, "ground_state": {"method": "r²SCAN", "program": "our DFT code", "energy_above_hull_meV_per_atom": 20, "magnetic_order": "none"}, "notes_on_the_results": {"notes": ["The highest energy at which Cs 5p holds most of the states is −4.88 eV, with no empty range between that and the next filled states.", "The rest of the states lies in shells that aren't named, such as most elements' outer s, or in no orbital, as between the atoms. At the conduction-band bottom it is so large that the named shells are a poor description. Most metals' empty p shells aren't projected on, so their neighbours' counts and shares take in part of that weight.", "The remaining notes are on the crystal's structure and ground state.", "The crystal lies 20 meV per atom above another structure of this formula, one from the Materials Project in space group P2_1/c."]}, "run_times": {"this_property": ["Our DFT code, r²SCAN single point with density of states (32 atoms, 4×4×4 k-mesh, 576-point k-mesh for the density of states): 93 s on 16 vCPUs (AMD EPYC)."]}}